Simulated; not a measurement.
{"material": "amorphous Be₂Y₂O₅ on monolayer MoS₂", "family": "amorphous insulators on monolayer channels", "design": {"channel": "MoS2", "host": "Be", "guest": "Y", "share": 0.5, "nitrogen": 0}, "what": "one periodic stack of amorphous Be₂Y₂O₅ and monolayer MoS₂, with two interfaces", "formula": "Be28Mo12Y28H8O74S24", "method": "A stack is periodic, with one perfect trigonal prismatic sheet of 12 formula units between the two faces of a film of the insulator. The film was melted and quenched alone by the learned potential PET-MAD, with every mass set to 25 u, and four hydrogens on each face, which extra anions balance (two H₂O in an oxide). Restraints kept it within 21 Å, the anions apart, and each hydrogen on an anion near its face. That potential, with D3's dispersion, laid the sheet on the film and set the stack's height. Then r²SCAN+rVV10 relaxed its atoms for up to about eight steps at Γ, and r²SCAN at one other k-point lined up the sheet and the film's middle by the potentials at their atoms. The insulator's edges are medians over 6 cells of the glass alone, which PET-MAD quenched and r²SCAN relaxed. They are from PBE0 with 1/ε∞ of exact exchange, in one snapshot of PET-MAD's zero-point and 300 K vibrations. The sheet is cut from the 2H crystal, as r²SCAN+rVV10 relaxes that. Its edges are the free sheet's in HSE06, each moved as spin–orbit coupling moves r²SCAN's. The code is our DFT code, but for the crystal, the spin–orbit shifts and the glass's ε∞, which are VASP's.", "check_against_measurements": {"summary": "This method failed its check, against 20 barriers for holes by photoemission on MoS₂ and WS₂ of one or more layers. A change of insulator was 1.31 eV off (root mean square), where 0.5 was allowed and predicting no change gives 1.28. The values were 1.0 eV off, and the worst, one each of TiO₂ and ZnO, 2.5 eV. Three changes of channel on silica were 0.95 eV off, against 0.57. Six conduction edges by internal photoemission were from 0.4 eV too low to 1.4 eV too high. These figures are from before hydrogen was tethered to the anions in the melt. The channel's gap, which the barrier for electrons subtracts, is unchecked, as are the density, the permittivity and the bonds.", "properties": {}}, "caveats": ["The barriers rest on the dipoles of the film's faces, which the potential and the assumed amount of hydrogen set, and the standard errors leave that out. The potential feels no long-range field, and nothing keeps a film unpolarised. So a stack's barriers are for the film's middle, between faces whose own can differ by 2 eV. An insulator that is grown on a sheet may meet it quite differently, and its screening of the sheet's gap isn't included.", "A stack has a gap if r²SCAN gives it over 0.3 eV at its one k-point. The others are averaged in, and the mean is unsound if they are the majority.", "By our own rule, a cell is partly crystallised if its cations' strongest Bragg peak is over half a perfect crystal's. Glassy ones have 0.15 to 0.4 of it, and some lie between.", "The hybrid's gaps of these glasses can miss those of real films by about 2 eV either way. Silica's is 9.9 eV against a measured 8.9 (Afanas'ev and Stesmans, 2000).", "The quick quench leaves defects in some films, such as molecules of water, or silicon with under four anions."], "this_stack": {"electron_barrier_ev": 3.658, "hole_barrier_ev": 0.831, "r2scan_gap_at_one_k_point_ev": 1.571}, "mean_of_all_stacks": {"electron_barrier_ev": 3.747, "hole_barrier_ev": 0.743, "percent_with_a_gap": 100.0}, "partly_crystallised": false, "strongest_bragg_peak_of_the_cations": 0.146, "closest_pair_across_without_hydrogen": {"atoms": "S–Be", "angstrom": 2.52}, "hydrogens_on_no_anion": 0, "oxygens_with_two_or_more_hydrogens": 0, "quench_ps": 14.1, "structure_from_learned_potential": {"lattice_angstrom": [[11.0, 0.0, 0.0], [-5.5, 9.526, 0.0], [0.0, 0.0, 23.064]], "sites_fractional": [["Mo", 0.1811, 0.707, 0.0601], ["S", 0.8505, 0.376, 0.9935], ["S", 0.8491, 0.3741, 0.1282], ["Mo", 0.3488, 0.0436, 0.0582], ["S", 0.0146, 0.7085, 0.994], ["S", 0.0171, 0.7087, 0.1288], ["Mo", 0.1833, 0.2093, 0.0592], ["S", 0.8521, 0.8775, 0.9967], ["S", 0.8515, 0.8767, 0.1296], ["Mo", 0.3499, 0.5414, 0.0604], ["S", 0.0148, 0.2082, 0.993], ["S", 0.0194, 0.2094, 0.1282], ["Mo", 0.5166, 0.8757, 0.0603], ["S", 0.183, 0.5408, 0.993], ["S", 0.1843, 0.5427, 0.1282], ["Mo", 0.5159, 0.3759, 0.0597], ["S", 0.181, 0.0416, 0.9917], ["S", 0.1857, 0.0458, 0.1265], ["Mo", 0.6832, 0.7085, 0.0623], ["S", 0.3501, 0.3764, 0.9919], ["S", 0.3494, 0.3749, 0.1272], ["Mo", 0.8503, 0.044, 0.0619], ["S", 0.5182, 0.7089, 0.9939], ["S", 0.5147, 0.7088, 0.1286], ["Mo", 0.6828, 0.2085, 0.0602], ["S", 0.349, 0.8737, 0.9923], ["S", 0.3474, 0.8774, 0.1251], ["Mo", 0.8499, 0.5419, 0.0614], ["S", 0.5179, 0.2109, 0.9921], ["S", 0.5145, 0.2091, 0.1259], ["Mo", 0.0185, 0.8759, 0.0616], ["S", 0.6847, 0.5441, 0.9938], ["S", 0.6816, 0.5398, 0.1287], ["Mo", 0.0169, 0.3746, 0.0608], ["S", 0.6844, 0.0421, 0.9932], ["S", 0.6814, 0.0426, 0.1284], ["O", 0.4041, 0.2988, 0.7997], ["O", 0.8867, 0.8238, 0.7097], ["O", 0.6526, 0.0557, 0.3186], ["Y", 0.4038, 0.5849, 0.6795], ["O", 0.3004, 0.9398, 0.7322], ["Be", 0.3662, 0.0733, 0.4135], ["Be", 0.8187, 0.2276, 0.3087], ["O", 0.1629, 0.4449, 0.6378], ["Y", 0.4324, 0.2669, 0.5967], ["Y", 0.9287, 0.9205, 0.808], ["Be", 0.1831, 0.0924, 0.2974], ["O", 0.2999, 0.9156, 0.4386], ["O", 0.4796, 0.0795, 0.8587], ["O", 0.5689, 0.2387, 0.6629], ["O", 0.2654, 0.2779, 0.5431], ["O", 0.3169, 0.0322, 0.6118], ["Y", 0.6619, 0.0942, 0.5264], ["O", 0.6786, 0.0576, 0.6179], ["Be", 0.149, 0.7914, 0.853], ["Be", 0.7722, 0.8018, 0.4187], ["O", 0.7559, 0.5844, 0.7735], ["Be", 0.2669, 0.2172, 0.3987], ["O", 0.5214, 0.1558, 0.3876], ["O", 0.1328, 0.0821, 0.7505], ["Be", 0.3395, 0.1077, 0.2413], ["O", 0.1715, 0.3854, 0.2973], ["Y", 0.1227, 0.9512, 0.6748], ["Y", 0.1216, 0.6233, 0.6445], ["O", 0.4249, 0.5269, 0.2698], ["O", 0.2427, 0.6384, 0.3701], ["O", 0.9328, 0.252, 0.3563], ["O", 0.5706, 0.2484, 0.5193], ["O", 0.4486, 0.8734, 0.247], ["O", 0.2024, 0.3497, 0.8533], ["Y", 0.245, 0.882, 0.5396], ["O", 0.2097, 0.66, 0.5505], ["O", 0.7525, 0.8003, 0.8729], ["Y", 0.1566, 0.4134, 0.3987], ["O", 0.6285, 0.9908, 0.728], ["O", 0.3538, 0.3587, 0.3617], ["Y", 0.4263, 0.7837, 0.4387], ["Y", 0.3214, 0.6542, 0.2833], ["Be", 0.3017, 0.3564, 0.8045], ["Y", 0.2116, 0.4495, 0.539], ["O", 0.6812, 0.8022, 0.7715], ["Be", 0.1351, 0.6802, 0.3554], ["Y", 0.4717, 0.9937, 0.6664], ["Y", 0.1339, 0.2611, 0.6916], ["Y", 0.861, 0.6023, 0.3286], ["O", 0.464, 0.6399, 0.855], ["O", 0.8949, 0.2092, 0.2536], ["O", 0.4569, 0.8776, 0.5318], ["Y", 0.9507, 0.9772, 0.5452], ["O", 0.6475, 0.0209, 0.4302], ["O", 0.4044, 0.7404, 0.7525], ["Y", 0.5682, 0.3886, 0.7339], ["Be", 0.5098, 0.2988, 0.4705], ["O", 0.3193, 0.2336, 0.2649], ["Y", 0.914, 0.5174, 0.7755], ["Y", 0.237, 0.5641, 0.8187], ["O", 0.7888, 0.9066, 0.3525], ["O", 0.0209, 0.0634, 0.6343], ["O", 0.3606, 0.7709, 0.641], ["Y", 0.7874, 0.283, 0.6569], ["Y", 0.8906, 0.0953, 0.4242], ["O", 0.2413, 0.0758, 0.3632], ["O", 0.7672, 0.7973, 0.5847], ["Be", 0.5625, 0.855, 0.7674], ["Be", 0.7216, 0.6933, 0.7419], ["O", 0.9073, 0.9094, 0.45], ["Y", 0.7746, 0.1515, 0.7927], ["Y", 0.8151, 0.6498, 0.637], ["Be", 0.7158, 0.3945, 0.5373], ["O", 0.0399, 0.0962, 0.3039], ["O", 0.6164, 0.6033, 0.6896], ["Be", 0.2876, 0.7924, 0.7583], ["O", 0.778, 0.6603, 0.4048], ["O", 0.2993, 0.824, 0.8338], ["O", 0.9866, 0.3697, 0.8155], ["O", 0.3705, 0.3468, 0.6687], ["Be", 0.3066, 0.3674, 0.2926], ["O", 0.9702, 0.8297, 0.3104], ["Y", 0.7873, 0.966, 0.6702], ["Be", 0.5333, 0.0256, 0.2719], ["O", 0.0489, 0.7758, 0.6104], ["Be", 0.9241, 0.9441, 0.3149], ["Be", 0.6504, 0.9074, 0.3387], ["Y", 0.5138, 0.2871, 0.3195], ["O", 0.136, 0.2057, 0.435], ["O", 0.6383, 0.5113, 0.3125], ["O", 0.625, 0.7512, 0.4495], ["O", 0.4872, 0.1294, 0.2541], ["O", 0.5841, 0.9134, 0.8364], ["O", 0.2773, 0.4402, 0.7533], ["O", 0.4255, 0.6179, 0.5783], ["Be", 0.0443, 0.2728, 0.8386], ["O", 0.0315, 0.3996, 0.4766], ["Be", 0.2243, 0.1729, 0.4908], ["O", 0.9367, 0.1132, 0.8322], ["Be", 0.3771, 0.7381, 0.5748], ["O", 0.8204, 0.4807, 0.4815], ["O", 0.1431, 0.9988, 0.5055], ["Y", 0.0814, 0.8885, 0.415], ["Be", 0.6157, 0.7805, 0.842], ["Be", 0.9124, 0.4167, 0.5025], ["O", 0.509, 0.769, 0.3451], ["O", 0.1406, 0.6524, 0.7452], ["O", 0.3504, 0.5501, 0.4553], ["O", 0.7713, 0.349, 0.3011], ["Be", 0.7426, 0.5365, 0.4479], ["O", 0.119, 0.7047, 0.2892], ["O", 0.6611, 0.487, 0.575], ["Y", 0.2922, 0.0681, 0.8055], ["O", 0.0526, 0.6296, 0.8616], ["O", 0.8974, 0.5126, 0.6741], ["O", 0.102, 0.8987, 0.8464], ["O", 0.7287, 0.3102, 0.7585], ["O", 0.8597, 0.097, 0.5159], ["Be", 0.104, 0.8377, 0.2782], ["Y", 0.5934, 0.6295, 0.5296], ["O", 0.026, 0.6745, 0.3951], ["O", 0.8983, 0.1829, 0.7064], ["O", 0.1991, 0.9795, 0.2537], ["Be", 0.6082, 0.0862, 0.3817], ["Y", 0.5321, 0.5741, 0.3818], ["O", 0.8236, 0.3393, 0.5608], ["Be", 0.0258, 0.2367, 0.2975], ["Be", 0.4569, 0.9276, 0.85], ["O", 0.3584, 0.1974, 0.4513], ["O", 0.5787, 0.4583, 0.4553], ["H", 0.4034, 0.8826, 0.2125], ["H", 0.9123, 0.2589, 0.2179], ["H", 0.7613, 0.35, 0.2595], ["H", 0.5195, 0.5422, 0.2654], ["H", 0.7615, 0.8043, 0.9142], ["H", 0.5312, 0.1439, 0.8892], ["H", 0.0017, 0.5941, 0.8971], ["H", 0.4725, 0.5751, 0.8802]]}, "structure_after_r2scan": {"lattice_angstrom": [[11.0, 0.0, 0.0], [-5.5, 9.526, 0.0], [0.0, 0.0, 23.064]], "sites_fractional": [["Mo", 0.2659, 0.7687, 0.0619], ["S", 0.9339, 0.436, 0.9942], ["S", 0.9311, 0.4341, 0.1294], ["Mo", 0.4339, 0.1031, 0.0597], ["S", 0.1, 0.7697, 0.9944], ["S", 0.0993, 0.7689, 0.1299], ["Mo", 0.2663, 0.2696, 0.0614], ["S", 0.9337, 0.9361, 0.995], ["S", 0.9337, 0.9362, 0.1303], ["Mo", 0.4321, 0.6012, 0.0626], ["S", 0.0985, 0.2687, 0.9941], ["S", 0.0999, 0.2683, 0.1301], ["Mo", 0.5989, 0.9348, 0.0612], ["S", 0.2654, 0.601, 0.9946], ["S", 0.2657, 0.6023, 0.1306], ["Mo", 0.6, 0.4364, 0.0607], ["S", 0.265, 0.1023, 0.9933], ["S", 0.2696, 0.1038, 0.1284], ["Mo", 0.7663, 0.769, 0.0625], ["S", 0.4323, 0.4366, 0.9935], ["S", 0.4338, 0.4344, 0.1293], ["Mo", 0.9329, 0.1024, 0.0622], ["S", 0.5977, 0.7663, 0.9954], ["S", 0.5989, 0.7692, 0.1302], ["Mo", 0.7658, 0.2682, 0.0607], ["S", 0.4319, 0.9332, 0.993], ["S", 0.4339, 0.9385, 0.1276], ["Mo", 0.9328, 0.6026, 0.0619], ["S", 0.6008, 0.2703, 0.9923], ["S", 0.5999, 0.2694, 0.1279], ["Mo", 0.1002, 0.9358, 0.0622], ["S", 0.7674, 0.6046, 0.9937], ["S", 0.7655, 0.6012, 0.1298], ["Mo", 0.0993, 0.4347, 0.0624], ["S", 0.7664, 0.1011, 0.9932], ["S", 0.7639, 0.1011, 0.1286], ["O", 0.3874, 0.2825, 0.7998], ["O", 0.8654, 0.8095, 0.7097], ["O", 0.6244, 0.0343, 0.3145], ["Y", 0.3847, 0.5676, 0.6796], ["O", 0.2836, 0.9238, 0.7331], ["Be", 0.3474, 0.0565, 0.412], ["Be", 0.7958, 0.2126, 0.3067], ["O", 0.1444, 0.428, 0.638], ["Y", 0.4122, 0.2489, 0.5971], ["Y", 0.9099, 0.9024, 0.8072], ["Be", 0.1575, 0.076, 0.2953], ["O", 0.2808, 0.9003, 0.4375], ["O", 0.4483, 0.0602, 0.8624], ["O", 0.5493, 0.2214, 0.6636], ["O", 0.2472, 0.2607, 0.5419], ["O", 0.2975, 0.0143, 0.6122], ["Y", 0.6384, 0.0752, 0.525], ["O", 0.6582, 0.0421, 0.6167], ["Be", 0.1297, 0.7734, 0.8539], ["Be", 0.7486, 0.7821, 0.4186], ["O", 0.74, 0.5691, 0.7732], ["Be", 0.243, 0.1994, 0.397], ["O", 0.4985, 0.1373, 0.3837], ["O", 0.113, 0.0645, 0.7504], ["Be", 0.3116, 0.0959, 0.2355], ["O", 0.1446, 0.3689, 0.2963], ["Y", 0.1044, 0.9348, 0.6745], ["Y", 0.1026, 0.606, 0.6448], ["O", 0.3972, 0.5081, 0.2658], ["O", 0.2141, 0.6192, 0.3698], ["O", 0.9063, 0.2329, 0.3553], ["O", 0.5468, 0.2302, 0.5193], ["O", 0.3912, 0.8566, 0.2526], ["O", 0.1887, 0.3359, 0.8547], ["Y", 0.2237, 0.8639, 0.5398], ["O", 0.1894, 0.6422, 0.5509], ["O", 0.743, 0.8063, 0.88], ["Y", 0.1318, 0.3953, 0.3986], ["O", 0.6142, 0.9691, 0.7263], ["O", 0.328, 0.3418, 0.36], ["Y", 0.401, 0.7656, 0.438], ["Y", 0.2952, 0.6339, 0.284], ["Be", 0.2863, 0.3414, 0.8051], ["Y", 0.192, 0.4326, 0.5389], ["O", 0.661, 0.7803, 0.7768], ["Be", 0.1082, 0.6628, 0.3537], ["Y", 0.4542, 0.976, 0.6667], ["Y", 0.1152, 0.2448, 0.6919], ["Y", 0.8349, 0.5848, 0.3273], ["O", 0.4501, 0.6367, 0.862], ["O", 0.8768, 0.2007, 0.2506], ["O", 0.4349, 0.8594, 0.5313], ["Y", 0.934, 0.9636, 0.5438], ["O", 0.6231, 0.0022, 0.4274], ["O", 0.387, 0.7251, 0.7537], ["Y", 0.5505, 0.3727, 0.7336], ["Be", 0.4853, 0.2817, 0.4711], ["O", 0.2886, 0.2174, 0.262], ["Y", 0.8963, 0.4995, 0.7754], ["Y", 0.2226, 0.5509, 0.8196], ["O", 0.7625, 0.8874, 0.3515], ["O", 0.0045, 0.048, 0.6337], ["O", 0.3411, 0.7534, 0.6411], ["Y", 0.7683, 0.2671, 0.6556], ["Y", 0.8652, 0.0748, 0.4229], ["O", 0.2203, 0.0609, 0.3597], ["O", 0.7506, 0.784, 0.585], ["Be", 0.5461, 0.8377, 0.7682], ["Be", 0.7016, 0.6769, 0.743], ["O", 0.8852, 0.8904, 0.4491], ["Y", 0.7633, 0.1355, 0.7901], ["Y", 0.7967, 0.6347, 0.6378], ["Be", 0.6939, 0.3771, 0.5369], ["O", 0.0133, 0.0781, 0.3031], ["O", 0.5977, 0.5898, 0.6903], ["Be", 0.2701, 0.7769, 0.7589], ["O", 0.7508, 0.6392, 0.4042], ["O", 0.2807, 0.8059, 0.8359], ["O", 0.9731, 0.3537, 0.8142], ["O", 0.3529, 0.3317, 0.6688], ["Be", 0.2794, 0.3515, 0.2904], ["O", 0.9429, 0.8123, 0.3081], ["Y", 0.7706, 0.9502, 0.6668], ["Be", 0.5012, 0.0109, 0.2705], ["O", 0.0301, 0.7589, 0.6108], ["Be", 0.8969, 0.9257, 0.3139], ["Be", 0.624, 0.8876, 0.3373], ["Y", 0.4826, 0.2689, 0.3178], ["O", 0.1126, 0.1854, 0.4343], ["O", 0.6109, 0.4929, 0.3113], ["O", 0.602, 0.734, 0.4496], ["O", 0.4618, 0.1191, 0.2488], ["O", 0.5694, 0.9063, 0.8363], ["O", 0.2619, 0.4255, 0.7544], ["O", 0.4057, 0.6006, 0.5781], ["Be", 0.0305, 0.258, 0.8386], ["O", 0.0102, 0.3819, 0.4769], ["Be", 0.2048, 0.156, 0.4894], ["O", 0.9235, 0.0982, 0.8321], ["Be", 0.3563, 0.7202, 0.5747], ["O", 0.7955, 0.4591, 0.4796], ["O", 0.1245, 0.9822, 0.5046], ["Y", 0.0629, 0.8758, 0.4139], ["Be", 0.6032, 0.7745, 0.8457], ["Be", 0.8904, 0.399, 0.5021], ["O", 0.4836, 0.7478, 0.3437], ["O", 0.1228, 0.6374, 0.7457], ["O", 0.3257, 0.5322, 0.4539], ["O", 0.7456, 0.3306, 0.3001], ["Be", 0.7166, 0.516, 0.4473], ["O", 0.0915, 0.6881, 0.2875], ["O", 0.6435, 0.4718, 0.5752], ["Y", 0.2714, 0.0516, 0.8056], ["O", 0.0324, 0.6116, 0.8626], ["O", 0.8781, 0.4962, 0.6747], ["O", 0.0816, 0.88, 0.8462], ["O", 0.7103, 0.2915, 0.7593], ["O", 0.8355, 0.0771, 0.5146], ["Be", 0.0757, 0.8208, 0.2762], ["Y", 0.5757, 0.6155, 0.5302], ["O", 0.0014, 0.6614, 0.3937], ["O", 0.8806, 0.1679, 0.7042], ["O", 0.174, 0.9618, 0.2499], ["Be", 0.5847, 0.0673, 0.3784], ["Y", 0.5074, 0.556, 0.383], ["O", 0.8018, 0.3229, 0.5603], ["Be", 0.0006, 0.2194, 0.2973], ["Be", 0.4383, 0.9145, 0.8507], ["O", 0.337, 0.1798, 0.4486], ["O", 0.5536, 0.4408, 0.4566], ["H", 0.3144, 0.8657, 0.2368], ["H", 0.9117, 0.2763, 0.2231], ["H", 0.7232, 0.3255, 0.2593], ["H", 0.4927, 0.5239, 0.2651], ["H", 0.7696, 0.8723, 0.9113], ["H", 0.5255, 0.1422, 0.8792], ["H", 0.9771, 0.5755, 0.8972], ["H", 0.4605, 0.5668, 0.8829]]}, "definitions": "The barrier for holes is the channel's valence edge less the insulator's, and that for electrons is the insulator's conduction edge less the channel's. By our own rule, the glass's valence edge passes over one filled level for every 20 anions, which in oxides usually puts it 0.2 to 0.7 eV under the highest, and with nitrogen can put it further. Its conduction edge passes over up to as many empty levels that are spread over fewer than ten atoms.", "run_times": ["r²SCAN and HSE06 on the channel in our DFT code, 2 runs (3 to 12 atoms): 8 to 30 s each on 16 vCPUs (AMD EPYC, Intel Xeon).", "melt, quench and vibrations of the glass with PET-MAD, 6 runs (117 atoms): 1,626 to 2,444 s each on 4 vCPUs (AMD EPYC).", "r²SCAN relaxation of the glass in our DFT code, 6 runs (117 atoms): 111 to 686 s each on 16 vCPUs (AMD EPYC, Intel Xeon).", "levels of the glass in our DFT code, once with HSE06 and twice with dielectric-dependent PBE0, 6 runs (117 atoms): 167 to 436 s each on 16 vCPUs (AMD EPYC, Intel Xeon).", "melt and quench of the film with PET-MAD, 16 runs (138 atoms): 2,258 to 4,412 s each on 4 vCPUs (AMD EPYC).", "relaxation of the sheet on the film with PET-MAD and D3, 16 runs (174 atoms): 532 to 714 s each on 4 vCPUs (AMD EPYC).", "r²SCAN+rVV10 relaxation of the stack in our DFT code, 16 runs (174 atoms): 68 to 179 s each on 16 vCPUs (AMD EPYC, Intel Xeon)."]}